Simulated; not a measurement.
{"formula": "Y6NiSb2", "space_group": "P-62m", "property": "magnetic moments under pressure", "method": {"name": "r²SCAN+rVV10, from cells of slightly less and more volume with the shape and atoms relaxed, at 0 K", "program": "dft", "known_error": "In our tests of r²SCAN on three strongly magnetic metals, the net moment's fall with pressure was within 12% of the measured one in two of them, but three times too small in YFe₂, and in 29 crystals whose d ln m/d ln V was 1 or more, another meta-GGA found no magnetic order in half, and typically differed by a factor of two in the rest."}, "notes": ["The values leave out spin–orbit coupling.", "The remaining notes are on the crystal's structure and ground state.", "r²SCAN+rVV10 can give a metal moments that are too large, or that the real one lacks, and can choose the wrong order."], "values": {"log_moment_slope_with_log_volume": 0.23, "hydrostatic_bulk_modulus_GPa": 66.0}, "structure": {"cell": {"a": 8.273, "c": 4.066}, "sites": [["Y", "3f", 0.4058, 0, 0], ["Y", "3g", 0.7622, 0, 0.5], ["Ni", "1a", 0, 0, 0], ["Sb", "2d", "1/3", "2/3", 0.5]], "relaxed_in": "r²SCAN+rVV10", "starting_structure": "a calculated one from the Alexandria database"}, "ground_state": {"method": "r²SCAN+rVV10", "program": "dft", "energy_above_hull_meV_per_atom": 9, "magnetic_order": "ferromagnetic"}, "notes_on_the_results": {"notes": ["With 2% less and more volume (steps of 0.02 in ln V), and the shape and atoms relaxed, in the same magnetic order, the pressure changes by +1.37 and −1.27 GPa, which is a bulk modulus of 66.0 GPa. Each 1% of volume changes a by 0.31% and c by 0.39%.", "The integral of the spin density's size, which is 0.55 μB per atom, changes by −0.45% when squeezed and by +0.48% when stretched, so d ln m/d ln V is 0.23. The net moment changes by −0.033 and +0.026 μB per formula unit."]}, "run_times": {"this_property": ["r²SCAN+rVV10 relaxation in a fixed cell, 5 runs (9 atoms, 432 k-points, spin-polarised): from 29 s (2 steps) to 45 s (3 steps) on 16 vCPUs (AMD EPYC), summing to 2.8 min."]}}